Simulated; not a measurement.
{"series": "A free film of a compound in the phase monoclinic (P2₁/c) with (111) faces, 6 layers of cations thick, at its crystal's own lattice, bare, doped with 1 × (2 La for the host's cation and 1 O vacancy) in the cell", "what_changes": "the compound", "about": "These values are gathered from the members' own records, and the series may have further members that aren't given here. A pair of members is compared in the methods that have both. The methods disagree on it if two put it in opposite orders, each by more than any stated margin, and it's otherwise too close to tell if one is within that margin. Signs are counted likewise. A percentage is null where the mean size is within the margin. Agreement between methods doesn't show that they're right.", "quantities": [{"quantity": "the segregation energy from the middle to the top layer, in eV for each atom of the first-named dopant", "methods_and_checks": ["Single points, in VASP unless another code is named, on r²SCAN+rVV10 structures that the learned potential PET-MAD searched, at 0 K with static nuclei. One-shot HSE06 is HSE06's energy and levels on r²SCAN+rVV10's orbitals, without self-consistency. Each member is in the lowest form that was found to keep its phase and its dopants' depth, and their sites in those needn't be alike. r²SCAN+rVV10's segregation energies, against 4 estimated from annealed surfaces (Y in ZrO2 and Al2O3, Ca in MgO and Mg in Al2O3): 143% off on average (our mark is 50%), and 3 are too large in size; 4 of 4 have the right sign. This missed our marks. Their trends across dopants, and the solution energies, are unchecked. A search with twice the effort, from another seed, found a lower form, by over 0.05 eV a cell, in 3 of 35 of the dopants' depths that keep their phase. The largest gain was 1.05 eV a cell, or 70% of their mean solution energy."], "members": [{"member": "HfO2", "r²SCAN+rVV10": -1.739, "r²SCAN": -1.721, "PBEsol": -1.584, "LDA": -1.653, "one-shot HSE06": -1.709}, {"member": "ZrO2", "r²SCAN+rVV10": -1.478, "r²SCAN": -1.462, "PBEsol": -1.427, "LDA": -1.517, "one-shot HSE06": -1.534}, {"member": "Hf0.5Zr0.5O2", "r²SCAN+rVV10": -1.625, "r²SCAN": -1.597, "PBEsol": -1.531, "LDA": -1.616, "one-shot HSE06": -1.629}], "agreement": {"margin": 0.03, "all methods": {"on_each_member's_sign": {"agree": 3, "disagree": 0}, "on_each_pair's_order": {"agree": 3, "disagree": 0}}, "r²SCAN against r²SCAN+rVV10": {"on_each_member's_sign": {"agree": 3, "disagree": 0}, "on_each_pair's_order": {"agree": 3, "disagree": 0}, "mean_difference": 0.0207, "mean_absolute_difference_as_percent_of_the_mean_size": 1.3, "mean_absolute_difference_in_changes_between_members_as_percent_of_their_mean_size": 4.6}, "PBEsol against r²SCAN+rVV10": {"on_each_member's_sign": {"agree": 3, "disagree": 0}, "on_each_pair's_order": {"agree": 3, "disagree": 0}, "mean_difference": 0.1, "mean_absolute_difference_as_percent_of_the_mean_size": 6.2, "mean_absolute_difference_in_changes_between_members_as_percent_of_their_mean_size": 39.8}, "LDA against r²SCAN+rVV10": {"on_each_member's_sign": {"agree": 3, "disagree": 0}, "on_each_pair's_order": {"agree": 3, "disagree": 0}, "mean_difference": 0.0187, "mean_absolute_difference_as_percent_of_the_mean_size": 2.8, "mean_absolute_difference_in_changes_between_members_as_percent_of_their_mean_size": 47.9}, "one-shot HSE06 against r²SCAN+rVV10": {"on_each_member's_sign": {"agree": 3, "disagree": 0}, "on_each_pair's_order": {"agree": 3, "disagree": 0}, "mean_difference": -0.01, "mean_absolute_difference_as_percent_of_the_mean_size": 1.9, "mean_absolute_difference_in_changes_between_members_as_percent_of_their_mean_size": 33.0}}}, {"quantity": "the segregation energy from the middle to the second layer, in eV for each atom of the first-named dopant", "methods_and_checks": ["Single points, in VASP unless another code is named, on r²SCAN+rVV10 structures that the learned potential PET-MAD searched, at 0 K with static nuclei. One-shot HSE06 is HSE06's energy and levels on r²SCAN+rVV10's orbitals, without self-consistency. Each member is in the lowest form that was found to keep its phase and its dopants' depth, and their sites in those needn't be alike. r²SCAN+rVV10's segregation energies, against 4 estimated from annealed surfaces (Y in ZrO2 and Al2O3, Ca in MgO and Mg in Al2O3): 143% off on average (our mark is 50%), and 3 are too large in size; 4 of 4 have the right sign. This missed our marks. Their trends across dopants, and the solution energies, are unchecked. A search with twice the effort, from another seed, found a lower form, by over 0.05 eV a cell, in 3 of 35 of the dopants' depths that keep their phase. The largest gain was 1.05 eV a cell, or 70% of their mean solution energy."], "members": [{"member": "HfO2", "r²SCAN+rVV10": -0.734, "r²SCAN": -0.734, "PBEsol": -0.677, "LDA": -0.72, "one-shot HSE06": -0.741}, {"member": "ZrO2", "r²SCAN+rVV10": -0.649, "r²SCAN": -0.646, "PBEsol": -0.662, "LDA": -0.698, "one-shot HSE06": -0.706}, {"member": "Hf0.5Zr0.5O2", "r²SCAN+rVV10": -0.733, "r²SCAN": -0.726, "PBEsol": -0.715, "LDA": -0.75, "one-shot HSE06": -0.753}], "agreement": {"margin": 0.03, "all methods": {"on_each_member's_sign": {"agree": 3, "disagree": 0}, "on_each_pair's_order": {"agree": 1, "disagree": 0, "too_close_to_tell": 2}}, "r²SCAN against r²SCAN+rVV10": {"on_each_member's_sign": {"agree": 3, "disagree": 0}, "on_each_pair's_order": {"agree": 2, "disagree": 0, "too_close_to_tell": 1}, "mean_difference": 0.00333, "mean_absolute_difference_as_percent_of_the_mean_size": 0.5, "mean_absolute_difference_in_changes_between_members_as_percent_of_their_mean_size": 8.2}, "PBEsol against r²SCAN+rVV10": {"on_each_member's_sign": {"agree": 3, "disagree": 0}, "on_each_pair's_order": {"agree": 1, "disagree": 0, "too_close_to_tell": 2}, "mean_difference": 0.0207, "mean_absolute_difference_as_percent_of_the_mean_size": 4.2, "mean_absolute_difference_in_changes_between_members_as_percent_of_their_mean_size": 82.4}, "LDA against r²SCAN+rVV10": {"on_each_member's_sign": {"agree": 3, "disagree": 0}, "on_each_pair's_order": {"agree": 1, "disagree": 0, "too_close_to_tell": 2}, "mean_difference": -0.0173, "mean_absolute_difference_as_percent_of_the_mean_size": 3.8, "mean_absolute_difference_in_changes_between_members_as_percent_of_their_mean_size": 74.1}, "one-shot HSE06 against r²SCAN+rVV10": {"on_each_member's_sign": {"agree": 3, "disagree": 0}, "on_each_pair's_order": {"agree": 2, "disagree": 0, "too_close_to_tell": 1}, "mean_difference": -0.028, "mean_absolute_difference_as_percent_of_the_mean_size": 4.0, "mean_absolute_difference_in_changes_between_members_as_percent_of_their_mean_size": 58.8}}}, {"quantity": "the segregation energy from the second to the top layer, in eV for each atom of the first-named dopant", "methods_and_checks": ["Single points, in VASP unless another code is named, on r²SCAN+rVV10 structures that the learned potential PET-MAD searched, at 0 K with static nuclei. One-shot HSE06 is HSE06's energy and levels on r²SCAN+rVV10's orbitals, without self-consistency. Each member is in the lowest form that was found to keep its phase and its dopants' depth, and their sites in those needn't be alike. r²SCAN+rVV10's segregation energies, against 4 estimated from annealed surfaces (Y in ZrO2 and Al2O3, Ca in MgO and Mg in Al2O3): 143% off on average (our mark is 50%), and 3 are too large in size; 4 of 4 have the right sign. This missed our marks. Their trends across dopants, and the solution energies, are unchecked. A search with twice the effort, from another seed, found a lower form, by over 0.05 eV a cell, in 3 of 35 of the dopants' depths that keep their phase. The largest gain was 1.05 eV a cell, or 70% of their mean solution energy."], "members": [{"member": "HfO2", "r²SCAN+rVV10": -1.006, "r²SCAN": -0.987, "PBEsol": -0.907, "LDA": -0.933, "one-shot HSE06": -0.968}, {"member": "ZrO2", "r²SCAN+rVV10": -0.829, "r²SCAN": -0.816, "PBEsol": -0.765, "LDA": -0.819, "one-shot HSE06": -0.828}, {"member": "Hf0.5Zr0.5O2", "r²SCAN+rVV10": -0.892, "r²SCAN": -0.872, "PBEsol": -0.816, "LDA": -0.866, "one-shot HSE06": -0.875}], "agreement": {"margin": 0.03, "all methods": {"on_each_member's_sign": {"agree": 3, "disagree": 0}, "on_each_pair's_order": {"agree": 3, "disagree": 0}}, "r²SCAN against r²SCAN+rVV10": {"on_each_member's_sign": {"agree": 3, "disagree": 0}, "on_each_pair's_order": {"agree": 3, "disagree": 0}, "mean_difference": 0.0173, "mean_absolute_difference_as_percent_of_the_mean_size": 1.9, "mean_absolute_difference_in_changes_between_members_as_percent_of_their_mean_size": 4.0}, "PBEsol against r²SCAN+rVV10": {"on_each_member's_sign": {"agree": 3, "disagree": 0}, "on_each_pair's_order": {"agree": 3, "disagree": 0}, "mean_difference": 0.0797, "mean_absolute_difference_as_percent_of_the_mean_size": 8.8, "mean_absolute_difference_in_changes_between_members_as_percent_of_their_mean_size": 19.8}, "LDA against r²SCAN+rVV10": {"on_each_member's_sign": {"agree": 3, "disagree": 0}, "on_each_pair's_order": {"agree": 3, "disagree": 0}, "mean_difference": 0.0363, "mean_absolute_difference_as_percent_of_the_mean_size": 4.0, "mean_absolute_difference_in_changes_between_members_as_percent_of_their_mean_size": 35.6}, "one-shot HSE06 against r²SCAN+rVV10": {"on_each_member's_sign": {"agree": 3, "disagree": 0}, "on_each_pair's_order": {"agree": 3, "disagree": 0}, "mean_difference": 0.0187, "mean_absolute_difference_as_percent_of_the_mean_size": 2.1, "mean_absolute_difference_in_changes_between_members_as_percent_of_their_mean_size": 20.9}}}, {"quantity": "the solution energy in the middle, against the dopants' and the host's own compounds, in eV for each atom of the first-named dopant", "methods_and_checks": ["Single points, in VASP unless another code is named, on r²SCAN+rVV10 structures that the learned potential PET-MAD searched, at 0 K with static nuclei. One-shot HSE06 is HSE06's energy and levels on r²SCAN+rVV10's orbitals, without self-consistency. Each member is in the lowest form that was found to keep its phase and its dopants' depth, and their sites in those needn't be alike. r²SCAN+rVV10's segregation energies, against 4 estimated from annealed surfaces (Y in ZrO2 and Al2O3, Ca in MgO and Mg in Al2O3): 143% off on average (our mark is 50%), and 3 are too large in size; 4 of 4 have the right sign. This missed our marks. Their trends across dopants, and the solution energies, are unchecked. A search with twice the effort, from another seed, found a lower form, by over 0.05 eV a cell, in 3 of 35 of the dopants' depths that keep their phase. The largest gain was 1.05 eV a cell, or 70% of their mean solution energy."], "members": [{"member": "HfO2", "r²SCAN+rVV10": 0.947, "r²SCAN": 0.93, "PBEsol": 0.848, "LDA": 0.86, "one-shot HSE06": 0.877}, {"member": "ZrO2", "r²SCAN+rVV10": 0.764, "r²SCAN": 0.74, "PBEsol": 0.735, "LDA": 0.787, "one-shot HSE06": 0.745}, {"member": "Hf0.5Zr0.5O2", "r²SCAN+rVV10": 0.834, "r²SCAN": 0.81, "PBEsol": 0.78, "LDA": 0.815, "one-shot HSE06": 0.791}], "agreement": {"margin": 0.03, "all methods": {"on_each_member's_sign": {"agree": 3, "disagree": 0}, "on_each_pair's_order": {"agree": 2, "disagree": 0, "too_close_to_tell": 1}}, "r²SCAN against r²SCAN+rVV10": {"on_each_member's_sign": {"agree": 3, "disagree": 0}, "on_each_pair's_order": {"agree": 3, "disagree": 0}, "mean_difference": -0.0217, "mean_absolute_difference_as_percent_of_the_mean_size": 2.6, "mean_absolute_difference_in_changes_between_members_as_percent_of_their_mean_size": 3.8}, "PBEsol against r²SCAN+rVV10": {"on_each_member's_sign": {"agree": 3, "disagree": 0}, "on_each_pair's_order": {"agree": 3, "disagree": 0}, "mean_difference": -0.0607, "mean_absolute_difference_as_percent_of_the_mean_size": 7.2, "mean_absolute_difference_in_changes_between_members_as_percent_of_their_mean_size": 38.3}, "LDA against r²SCAN+rVV10": {"on_each_member's_sign": {"agree": 3, "disagree": 0}, "on_each_pair's_order": {"agree": 2, "disagree": 0, "too_close_to_tell": 1}, "mean_difference": -0.0277, "mean_absolute_difference_as_percent_of_the_mean_size": 5.1, "mean_absolute_difference_in_changes_between_members_as_percent_of_their_mean_size": 60.1}, "one-shot HSE06 against r²SCAN+rVV10": {"on_each_member's_sign": {"agree": 3, "disagree": 0}, "on_each_pair's_order": {"agree": 3, "disagree": 0}, "mean_difference": -0.044, "mean_absolute_difference_as_percent_of_the_mean_size": 5.2, "mean_absolute_difference_in_changes_between_members_as_percent_of_their_mean_size": 27.9}}}, {"quantity": "the solution energy in the top layer, against the dopants' and the host's own compounds, in eV for each atom of the first-named dopant", "methods_and_checks": ["Single points, in VASP unless another code is named, on r²SCAN+rVV10 structures that the learned potential PET-MAD searched, at 0 K with static nuclei. One-shot HSE06 is HSE06's energy and levels on r²SCAN+rVV10's orbitals, without self-consistency. Each member is in the lowest form that was found to keep its phase and its dopants' depth, and their sites in those needn't be alike. r²SCAN+rVV10's segregation energies, against 4 estimated from annealed surfaces (Y in ZrO2 and Al2O3, Ca in MgO and Mg in Al2O3): 143% off on average (our mark is 50%), and 3 are too large in size; 4 of 4 have the right sign. This missed our marks. Their trends across dopants, and the solution energies, are unchecked. A search with twice the effort, from another seed, found a lower form, by over 0.05 eV a cell, in 3 of 35 of the dopants' depths that keep their phase. The largest gain was 1.05 eV a cell, or 70% of their mean solution energy."], "members": [{"member": "HfO2", "r²SCAN+rVV10": -0.792, "r²SCAN": -0.791, "PBEsol": -0.735, "LDA": -0.793, "one-shot HSE06": -0.831}, {"member": "ZrO2", "r²SCAN+rVV10": -0.714, "r²SCAN": -0.723, "PBEsol": -0.692, "LDA": -0.73, "one-shot HSE06": -0.789}, {"member": "Hf0.5Zr0.5O2", "r²SCAN+rVV10": -0.791, "r²SCAN": -0.787, "PBEsol": -0.751, "LDA": -0.801, "one-shot HSE06": -0.838}], "agreement": {"margin": 0.03, "all methods": {"on_each_member's_sign": {"agree": 3, "disagree": 0}, "on_each_pair's_order": {"agree": 2, "disagree": 0, "too_close_to_tell": 1}}, "r²SCAN against r²SCAN+rVV10": {"on_each_member's_sign": {"agree": 3, "disagree": 0}, "on_each_pair's_order": {"agree": 2, "disagree": 0, "too_close_to_tell": 1}, "mean_difference": -0.00133, "mean_absolute_difference_as_percent_of_the_mean_size": 0.6, "mean_absolute_difference_in_changes_between_members_as_percent_of_their_mean_size": 16.7}, "PBEsol against r²SCAN+rVV10": {"on_each_member's_sign": {"agree": 3, "disagree": 0}, "on_each_pair's_order": {"agree": 2, "disagree": 0, "too_close_to_tell": 1}, "mean_difference": 0.0397, "mean_absolute_difference_as_percent_of_the_mean_size": 5.2, "mean_absolute_difference_in_changes_between_members_as_percent_of_their_mean_size": 44.9}, "LDA against r²SCAN+rVV10": {"on_each_member's_sign": {"agree": 3, "disagree": 0}, "on_each_pair's_order": {"agree": 2, "disagree": 0, "too_close_to_tell": 1}, "mean_difference": -0.009, "mean_absolute_difference_as_percent_of_the_mean_size": 1.2, "mean_absolute_difference_in_changes_between_members_as_percent_of_their_mean_size": 19.2}, "one-shot HSE06 against r²SCAN+rVV10": {"on_each_member's_sign": {"agree": 3, "disagree": 0}, "on_each_pair's_order": {"agree": 2, "disagree": 0, "too_close_to_tell": 1}, "mean_difference": -0.0537, "mean_absolute_difference_as_percent_of_the_mean_size": 7.0, "mean_absolute_difference_in_changes_between_members_as_percent_of_their_mean_size": 46.2}}}, {"quantity": "the change in the top's vacuum level over the bottom's, with the dopants in the top layer, in eV", "methods_and_checks": ["Single points, in VASP unless another code is named, on r²SCAN+rVV10 structures that the learned potential PET-MAD searched, at 0 K with static nuclei. One-shot HSE06 is HSE06's energy and levels on r²SCAN+rVV10's orbitals, without self-consistency. Each member is in the lowest form that was found to keep its phase and its dopants' depth, and their sites in those needn't be alike. It hasn't been checked against measurements. A search with twice the effort, from another seed, found a lower form, by over 0.05 eV a cell, in 3 of 35 of the dopants' depths that keep their phase. The largest gain was 1.05 eV a cell, or 70% of their mean solution energy. A doped film often has several nearly tied forms, and which is lowest can change the vacuum's step by 1 eV, or as much as its whole size."], "members": [{"member": "HfO2", "r²SCAN+rVV10": -0.63, "r²SCAN": -0.63, "PBEsol": -0.61, "LDA": -0.63}, {"member": "ZrO2", "r²SCAN+rVV10": -0.53, "r²SCAN": -0.53, "PBEsol": -0.52, "LDA": -0.53}, {"member": "Hf0.5Zr0.5O2", "r²SCAN+rVV10": -0.59, "r²SCAN": -0.59, "PBEsol": -0.58, "LDA": -0.58}], "agreement": {"margin": 0.05, "all methods": {"on_each_member's_sign": {"agree": 3, "disagree": 0}, "on_each_pair's_order": {"agree": 1, "disagree": 0, "too_close_to_tell": 2}}, "r²SCAN against r²SCAN+rVV10": {"on_each_member's_sign": {"agree": 3, "disagree": 0}, "on_each_pair's_order": {"agree": 2, "disagree": 0, "too_close_to_tell": 1}, "mean_difference": 0.0, "mean_absolute_difference_as_percent_of_the_mean_size": 0.0, "mean_absolute_difference_in_changes_between_members_as_percent_of_their_mean_size": 0.0}, "PBEsol against r²SCAN+rVV10": {"on_each_member's_sign": {"agree": 3, "disagree": 0}, "on_each_pair's_order": {"agree": 2, "disagree": 0, "too_close_to_tell": 1}, "mean_difference": 0.0133, "mean_absolute_difference_as_percent_of_the_mean_size": 2.3, "mean_absolute_difference_in_changes_between_members_as_percent_of_their_mean_size": 10.0}, "LDA against r²SCAN+rVV10": {"on_each_member's_sign": {"agree": 3, "disagree": 0}, "on_each_pair's_order": {"agree": 1, "disagree": 0, "too_close_to_tell": 2}, "mean_difference": 0.00333, "mean_absolute_difference_as_percent_of_the_mean_size": 0.6, "mean_absolute_difference_in_changes_between_members_as_percent_of_their_mean_size": 10.0}}}]}